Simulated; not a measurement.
{"formula": "Ti2FePtSb2", "space_group": "I-42d", "property": "point defect", "of": {"defect": "Se on Sb's site"}, "method": {"name": "HSE06 supercell at one k-point, with the atoms held where r²SCAN left them after a search in PBEsol, and corrected for its size", "program": "VASP 6.6.1, with our DFT code for the band gap and the permittivities, and pydefect 0.10.1 for the correction"}, "notes": ["Charges from +1 to −1 were calculated, in a supercell of 60 atoms whose images lie 11.3 Å apart. There, at one mean-value k-point, away from Γ, VASP relaxed ten defect structures with PBEsol, and then, with r²SCAN, the best at each charge that the defect held. A relaxation stops, often at its first step in the second functional, once it is predicted to gain under 4 meV more in the first or 8 meV in the second, and that gain is counted. One that runs out of steps may have up to 50 meV left. The size correction (after Kumagai and Oba) uses a static permittivity of 32 to 34 by axis.", "HSE06 may make the gap of a non-magnetic compound of Fe far too wide, as it does pyrite's by over 1 eV, so levels may lie nearer one edge or both than is given."], "caution": "Some of these results are doubtful; see the notes after them.", "values": {"host_band_gap_eV": 1.59, "stable_charges": null, "transition_levels": null}, "structure": {"cell": {"a": 6.056, "c": 11.966}, "sites": [["Ti", "8d", 0.2374, 0.25, 0.125], ["Fe", "4a", 0, 0, 0], ["Pt", "4b", 0, 0, 0.5], ["Sb", "8d", 0.769, 0.25, 0.125]], "relaxed_in": "r²SCAN", "starting_structure": "a calculated one from the Open Quantum Materials Database"}, "ground_state": {"method": "r²SCAN", "program": "our DFT code", "energy_above_hull_meV_per_atom": 0, "magnetic_order": "none"}, "notes_on_the_results": {"notes": ["VASP then ran HSE06 on three of the defect's structures and on the perfect cell, with the atoms held. Those are the states that were stable in r²SCAN or might become so, and the hybrid hasn't tested any other charge. The valence-band top is the perfect cell's highest level, moved by r²SCAN's step from its k-point to the true top, and the gap of 1.6 eV is HSE06's by our DFT code. These values leave out spin–orbit coupling, which narrows the ground state's gap by 0.05 eV.", "The defect seems to be neutral at every Fermi level, with no level found in the gap. No positive state was found to be stable in the gap. No negative state was found to be stable in the gap.", "Counting from the valence-band top, the study from r²SCAN's energies, in the same gap, has (+1/0) at 1.51 eV.", "At a charge of 0, with one unpaired electron, it has 2 Fe at 2.41 Å, 5 Ti at 2.71 to 3.03 Å and 2 Pt at 2.71 Å, where Sb had 2 Fe at 2.55 Å, 2 Pt at 2.68 Å and 5 Ti at 2.84 to 3.03 Å.", "At a charge of 0 the host's own atoms have taken moments in the hybrid, which the runs without spin lack. That can make it far too stable, so these levels and energies can't be trusted. This method has missed carriers that trap themselves on low-spin Co in its oxides, so it may miss one on Fe and Pt here, and a level near a band edge may in truth be deeper. At a charge of −1 the extra electrons spread widely from each of the search's usual starting structures that settled in PBEsol, whose conduction band lies too low. So four distorted starting structures were relaxed again at a k-point where that band lies 0.16 eV higher. None gave a settled structure with those electrons localised in the gap. A DX centre isn't ruled out.", "In our runs such a defect very seldom keeps an odd electron at every Fermi level, so another stable charge and its level may well have been missed. Only the nearest neighbours are listed, so longer bonds may be left out.", "The remaining notes are on the crystal's structure and ground state.", "Without spin–orbit coupling, a narrow gap in r²SCAN of a compound of Sb, Te, Hg or Tl can be too wide as well as too narrow."], "on_the_method": {"known_error": "Twenty donors' levels were 0.13 eV from measured ones on average, but the eight deeper than 0.1 eV were 0.3 off and the worst 1.2."}}, "run_times": {"this_property": ["Our DFT code, r²SCAN single point (12 atoms, 75 k-points): 9 s on 4 vCPUs (AMD EPYC).", "Our DFT code, HSE06 single point with band energies (12 atoms, 75 k-points, bands at 4 k-points): 1.8 min on 16 vCPUs (AMD EPYC).", "Our DFT code, r²SCAN single point with band energies (12 atoms, 5×5×5 k-mesh, bands at 4 k-points): 9 s on 4 vCPUs (AMD EPYC).", "Our DFT code, r²SCAN DFPT Γ-point phonons, permittivity and Born charges with their ground state (12 atoms, 5×5×5 k-mesh, further k-points of its own for the field's response): 55 s on 16 vCPUs (AMD EPYC).", "pydefect, finite-size charge corrections, 12 runs: 2 to 3 s each on 4 vCPUs (AMD EPYC), summing to 26 s.", "Its runs, timed or not, include those on the perfect crystal, and the semilocal search for the defect's structures."]}}